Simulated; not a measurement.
{"formula": "Ba3PdAs4", "space_group": "Immm", "property": "band gap", "method": {"name": "HSE06, without phonons or spin–orbit coupling, but for the values that name the coupling", "program": "dft", "known_error": "In our tests on nine compounds of Pd, Pt or Ir without moments, none an oxide, fluoride or chloride, HSE06 missed the measured gap by 0.3 eV on average, either way."}, "notes": ["HSE06's band edges were sought on its k-mesh, at points where the ground state's bands lie at or near their edges, and where its own levels pointed to a narrower gap. So a place that symmetry doesn't fix is usually taken from those bands, and is only rough.", "The change that spin–orbit coupling makes to the gap is from HSE06 made self-consistent with it.", "Coordinates of k are in the reciprocal axes of the conventional cell."], "caution": "Some of these results are doubtful; see the notes after them.", "values": {"band_gap_eV": 0.2, "gap_type": "indirect", "valence_top_at": "zone-boundary point k = (0, 0.5, 0.5)", "conduction_bottom_at": "near k = (0, 0.38, 0)", "least_direct_gap_eV": 0.23, "least_direct_gap_at": "near k = (0, 0.39, 0)", "band_gap_with_spin_orbit_eV": 0.2, "valence_top_with_spin_orbit_at": "near k = (0, 0.48, 0.02)", "least_direct_gap_with_spin_orbit_eV": 0.24}, "structure": {"cell": {"a": 5.094, "b": 5.82, "c": 16.267}, "sites": [["Ba", "2a", 0, 0, 0], ["Ba", "4j", 0.5, 0, 0.3076], ["Pd", "2c", 0.5, 0.5, 0], ["As", "8l", 0, 0.2846, 0.3839]], "relaxed_in": "r²SCAN+rVV10", "starting_structure": "a calculated one from the Alexandria database"}, "ground_state": {"method": "r²SCAN+rVV10", "program": "dft", "energy_above_hull_meV_per_atom": 67, "band_gap_eV": 0.0, "magnetic_order": "none"}, "notes_on_the_results": {"notes": ["At their nearest, the two edges' k-points lie 0.23 Å⁻¹ apart.", "In so narrow a gap the coupling may have inverted the bands, which this calculation doesn't check."]}, "run_times": {"this_property": ["HSE06 single point with band energies, 11 runs (8 atoms): from 16 s (48 k-points, bands at 10 k-points) to 27 s (48 k-points, bands at 11 k-points) on 16 vCPUs (AMD EPYC), summing to 3.8 min.", "r²SCAN+SOC single point with band energies (8 atoms, 144 k-points, with a search for the band edges over many further k-points): 21 s on 16 vCPUs (AMD EPYC).", "HSE06+SOC single point with band energies, 3 runs (8 atoms, 48 k-points): from 91 s (bands at 4 k-points) to 2.0 min (bands at 11 k-points) on 32 vCPUs (Intel Xeon), summing to 5.5 min.", "r²SCAN single point, 2 runs (8 atoms): 7 s (36 k-points) and 22 s (392 k-points) on 4 vCPUs (AMD EPYC).", "r²SCAN single point with band energies, 2 runs (8 atoms, 200 k-points): 11 s (bands at 184 k-points) and 22 s (bands at 505 k-points) on 16 vCPUs (AMD EPYC).", "r²SCAN single point with band energies, 2 runs (8 atoms, 200 k-points): 13 s (bands at 15 k-points) and 14 s (bands at 27 k-points) on 4 vCPUs (AMD EPYC).", "Together these used 4.2 vCPU-hours."]}}